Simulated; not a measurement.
{"formula": "AgNiPuO6", "space_group": "P-31c", "property": "Bader charges", "method": {"name": "r²SCAN+U (U = 2.4 eV on Ni and 1 eV on Pu), with Bader's analysis of the density", "program": "our DFT code", "known_error": "In our tests on over 100 crystals, our DFT code's and VASP's mean charges of an element differed by 0.01 e in the median, and by about 0.3 e at most, in perchlorates, where our DFT code's match a calculation with all the electrons."}, "notes": ["A Bader charge is not an oxidation state: in a salt it's usually smaller, and in an alloy it also counts how the atoms share the space.", "Our own script averages the atoms' charges, and gives any maximum of the density on a bond between two like atoms of a non-metal or metalloid to those atoms.", "Electrons between the atoms, as in an electride, count as an atom's unless the density has a maximum there.", "The values leave out spin–orbit coupling.", "The remaining notes are on the crystal's structure and ground state.", "r²SCAN+U can choose the wrong magnetic order, or give one to a crystal that really has none."], "caution": "The crystal's structure or ground state is in some doubt; see the notes after the results.", "values": {"mean_charges_e": {"Ag": 1.27, "Ni": 1.39, "Pu": 2.73, "O": -0.9}, "mean_basin_volumes_Å3": {"Ag": 13.7, "Ni": 8.2, "Pu": 12.9, "O": 12.3}}, "structure": {"cell": {"a": 5.175, "c": 9.349}, "sites": [["Ag", "2b", 0, 0, 0], ["Ni", "2c", "1/3", "2/3", 0.25], ["Pu", "2d", "2/3", "1/3", 0.25], ["O", "12i", 0.0012, 0.3481, 0.6349]], "relaxed_in": "r²SCAN+U (U = 2.4 eV on Ni and 1 eV on Pu)", "starting_structure": "a calculated one from the Alexandria database"}, "ground_state": {"method": "r²SCAN+U", "program": "our DFT code", "energy_above_hull_meV_per_atom": 220, "magnetic_order": "ferrimagnetic"}, "notes_on_the_results": {"notes": ["The remaining notes are on the crystal's structure and ground state.", "The ground state's moments on plutonium are the spins alone, without the orbital moments that spin–orbit coupling brings. The real moments on plutonium, and their order, may be quite different, or they may vanish.", "The crystal comes out as a metal with its U, which suits insulators: a U favours moments, and an order of charges or orbitals that would open a gap can be missed.", "Spin–orbit coupling takes the ground state's density of states at the Fermi level from 0.13 to 0.17 per eV per atom."]}, "run_times": {"this_property": ["Our DFT code, r²SCAN+U single point with Bader charges (18 atoms, 600 k-points, spin-polarised): 63 s on 16 vCPUs (Intel Xeon)."]}}